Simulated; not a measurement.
{"formula": "VF5", "space_group": "Pnma", "property": "dielectric response", "method": {"name": "r²SCAN perturbation theory for the field, and r²SCAN+rVV10 finite displacements for the vibrations, at 0 K", "program": "dft", "known_error": "In our tests against measurements, in r²SCAN, electronic permittivities under 5, in transition metals' compounds, were typically 10% off (4 crystals), and static ones under 20 were 4% off (85, mostly measured at room temperature)."}, "notes": ["The indices and the reflectance, at normal incidence, hold well below the gap and above the vibrations, and the polarisability is by Clausius and Mossotti's relation. A single permittivity is a mean over directions, and the single index and the reflectance follow from the mean electronic permittivity. The principal indices are listed lowest first, and the birefringence is their spread.", "Tensors have x along a and y in the plane of a and b, and a Born tensor is that of the atom at its site's listed position, with a row for each direction of the field. An element's sites are numbered in the structure's order.", "The listed frequencies are harmonic, at Γ and transverse, with each degenerate set given once. Stability away from Γ wasn't calculated.", "The remaining notes are on the crystal's structure and ground state.", "The gap of a halide in r²SCAN+rVV10 is typically 25 to 35% too narrow, by our tests."], "caution": "Some of these results are doubtful; see the notes after them.", "structure": {"cell": {"a": 7.327, "b": 5.378, "c": 15.786}, "sites": [["V", "4c", 0.045, 0.25, 0.1419], ["V", "4c", 0.1016, 0.25, 0.6206], ["F", "4c", 0.0152, 0.25, 0.7223], ["F", "4c", 0.0244, 0.25, 0.2509], ["F", "4c", 0.1507, 0.25, 0.0439], ["F", "4c", 0.2578, 0.25, 0.538], ["F", "8d", 0.0307, 0.5141, 0.4167], ["F", "8d", 0.1035, 0.5144, 0.8777], ["F", "8d", 0.233, 0.5007, 0.1686]], "relaxed_in": "r²SCAN+rVV10", "starting_structure": "a measured one from the Crystallography Open Database"}, "values": {"static_permittivity": 11.6, "electronic_permittivity": 2.58, "ionic_permittivity": 9.01, "refractive_index": 1.61, "principal_refractive_indices": [1.573, 1.593, 1.65], "birefringence": 0.077, "reflectance_below_the_gap": 0.054, "electronic_polarisability_Å3_per_formula_unit": 6.4, "static_permittivity_tensor": [[5.3, 0, 0], [0, 26.1, 0], [0, 0, 3.39]], "electronic_permittivity_tensor": [[2.54, 0, 0], [0, 2.72, 0], [0, 0, 2.47]], "born_charges_e": [{"site": "V1", "mean": 4.59, "tensor": [[4.54, 0, 0.09], [0, 5.26, 0], [-0.2, 0, 3.97]]}, {"site": "V2", "mean": 4.75, "tensor": [[4.64, 0, 0.29], [0, 5.45, 0], [-0.04, 0, 4.15]]}, {"site": "F1", "mean": -0.87, "tensor": [[-0.66, 0, 0.61], [0, -0.5, 0], [0.47, 0, -1.45]]}, {"site": "F2", "mean": -0.83, "tensor": [[-0.45, 0, 0.37], [0, -0.48, 0], [0.16, 0, -1.57]]}, {"site": "F3", "mean": -0.78, "tensor": [[-0.6, 0, 0.31], [0, -0.47, 0], [0.44, 0, -1.27]]}, {"site": "F4", "mean": -0.81, "tensor": [[-0.87, 0, 0.47], [0, -0.49, 0], [0.61, 0, -1.08]]}, {"site": "F5", "mean": -0.86, "tensor": [[-0.85, 0.6, -0.34], [0.58, -1.21, 0.37], [-0.3, 0.33, -0.52]]}, {"site": "F6", "mean": -0.82, "tensor": [[-0.95, 0.63, -0.19], [0.61, -1.15, 0.17], [-0.13, 0.13, -0.35]]}, {"site": "F7", "mean": -1.35, "tensor": [[-1.51, -1.07, 0.14], [-1.36, -2.04, 0.19], [0.14, 0.16, -0.51]]}], "infrared_active_frequencies_cm-1": [21, 35, 41, 50, 53, 65, 74, 87, 107, 131, 143, 150, 160, 181, 186, 188, 197, 216, 218, 245, 247, 248, 270, 273, 280, 293, 295, 300, 302, 315, 327, 328, 331, 337, 383, 391, 397, 430, 489, 501, 683, 686, 694, 697, 735, 751, 752, 756, 766, 780, 780, 808, 815, 835], "permittivity_that_each_adds": [0.0, 0.0, 0.22, 0.0, 0.0, 0.0, 0.0, 0.33, 5.02, 0.58, 1.1, 0.0, 0.0, 0.0, 0.0, 0.01, 0.16, 0.16, 0.0, 0.0, 0.01, 0.0, 0.0, 0.41, 0.01, 0.02, 0.0, 0.03, 0.0, 0.0, 0.0, 0.0, 0.0, 0.01, 0.0, 0.0, 0.02, 0.17, 0.16, 0.0, 0.0, 0.0, 0.0, 0.05, 0.18, 0.02, 0.01, 0.1, 0.17, 0.0, 0.0, 0.0, 0.0, 0.0], "other_optical_frequencies_cm-1": [16, 20, 26, 31, 35, 37, 37, 47, 50, 53, 55, 71, 89, 89, 91, 97, 99, 111, 123, 126, 127, 140, 144, 146, 152, 161, 163, 163, 172, 176, 181, 187, 196, 197, 198, 199, 220, 221, 230, 239, 245, 246, 249, 273, 275, 282, 283, 285, 296, 297, 305, 305, 312, 313, 315, 326, 329, 330, 337, 378, 379, 384, 392, 402, 430, 435, 435, 493, 507, 678, 682, 698, 699, 736, 744, 745, 747, 762, 766, 775, 776, 785, 788, 793, 799, 829, 847], "highest_polar_longitudinal_frequency_cm-1": 851}, "ground_state": {"method": "r²SCAN+rVV10", "program": "dft", "energy_above_hull_meV_per_atom": 0, "magnetic_order": "none"}, "notes_on_the_results": {"notes": ["Of the 9.01 that the ions add to the mean permittivity, 5.02 comes from the vibration at 107 cm⁻¹ (kinetic energy 77% F and 23% V) and 1.10 from that at 143 cm⁻¹ (89% F and 11% V). The lowest vibration that adds 0.1 or more is at 41 cm⁻¹ (100% F), and adds 0.22. The polar vibrations' mean frequency, weighted by what each adds and taken over inverse squares, is 112 cm⁻¹.", "The lowest optical vibration's kinetic energy is 76% F and 24% V, and the highest one's 58% F and 42% V.", "The lowest frequency is too near zero to tell whether the crystal would distort, since for such a vibration a real one under 20 cm⁻¹ can't be told from an imaginary one.", "The structure's symmetry forbids piezoelectricity.", "The remaining notes are on the crystal's structure and ground state.", "Its volume ends 9% smaller than in the measured structure from which it began. The calculation leaves out thermal and zero-point expansion."]}, "run_times": {"this_property": ["r²SCAN+rVV10 finite-difference Γ-point phonons with their ground state (48 atoms, 18 k-points): 5.5 min on 16 vCPUs (AMD EPYC).", "r²SCAN DFPT permittivity and Born charges with their ground state (48 atoms, 18 k-points, further k-points of its own for the field's response): 53 s on 16 vCPUs (AMD EPYC).", "Together these used 1.7 vCPU-hours."]}}